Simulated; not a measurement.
{"formula": "Pd8Sn2Bi", "space_group": "C2/m", "property": "relaxed structure and formation energy", "method": {"name": "r²SCAN", "program": "dft", "known_error": "On alloys and other crystals with few anions or none in our tests, it missed measured formation enthalpies by 0.05 eV per atom and volumes by 1.5% on average. Its competing phases and elements may have used any of our builds. Put on one zero, their energies agreed within 0.13 meV per atom in nine of ten, but about one magnetic run in fifty ended in another state."}, "notes": ["A learned potential took the relaxation's first steps, and DFT finished it. No distortion of lower symmetry was looked for, except any that an order of spins or orbitals brings, so the crystal may be unstable against one.", "The values with spin–orbit coupling rest on a further run, with no atom moved. All the others leave it out. In our tests on four compounds of Pb, formation energies lay 0.12 eV per atom below measured enthalpies on average without the coupling, and 0.03 below with it.", "The hull is built from a list of measured and predicted phases of these elements, in the same method. Most of those were relaxed by a learned potential and then loosely by DFT, which in a few left the potential's cell as it was.", "In our tests the cohesive energies of 22 transition metals missed by 0.4 eV per atom on average, and a compound carries its elements' errors in proportion.", "Without spin–orbit coupling, which lowers free atoms of Tl, Pb, Bi and Po, the cohesive energy is too high.", "The states at the Fermi level are averaged over about 0.1 eV.", "A label such as Pd1 counts that element's sites, in the structure's order.", "The formation energy is relative to fcc Pd (ferromagnetic in r²SCAN, unlike the real metal; the moments lower that metal by about 10 meV per Pd atom), grey Sn and rhombohedral Bi.", "Our list of phases has no other structure of this formula, so none was compared.", "r²SCAN puts grey tin, the reference for Sn, about 0.1 eV per atom too far below white tin, the metal (against the real difference in Mehl et al., arXiv:2010.07168). So a metal's formation energy can be about 0.1 eV too high for each Sn atom, as our fit to measured intermetallics also finds, with a wide scatter. That changes its energy above the hull only where elemental Sn is a competing phase."], "values": {"formation_energy_eV_per_atom": -0.386, "energy_above_hull_meV_per_atom": 50, "cohesive_energy_eV_per_atom": 4.17, "band_gap_eV": 0.0, "states_at_fermi_level_per_eV_per_atom": 0.41, "unenhanced_sommerfeld_coefficient_mJ_per_K2_per_mol_of_atoms": 0.97, "density_g_per_cm3": 11.53, "volume_Å3_per_atom": 16.99, "magnetic_order": "none", "formation_energy_with_spin_orbit_eV_per_atom": -0.363, "band_gap_with_spin_orbit_eV": 0.0, "states_at_fermi_level_with_spin_orbit_per_eV_per_atom": 0.41, "dimensions_of_bonding": 3, "is_polar": false, "nearest_neighbours_Å": {"Pd–Sn": 2.66, "Pd–Bi": 2.77}, "neighbours": {"Pd1": "3 Sn (2 at 2.71 and 1 at 3.39 Å), 8 Pd at 2.80 to 2.98 Å and 1 Bi at 2.91 Å", "Pd2": "3 Sn (1 at 2.66 and 2 at 2.76 Å), 1 Bi at 2.77 Å and 8 Pd at 2.86 to 2.95 Å [cuboctahedron]", "Pd3": "3 Sn (1 at 2.67 and 2 at 2.76 Å), 7 Pd at 2.90 to 3.26 Å and 2 Bi at 3.20 Å", "Pd4": "1 Sn at 2.68 Å, 9 Pd at 2.80 to 3.26 Å and 2 Bi at 2.82 Å", "Sn": "10 Pd (9 at 2.66 to 2.76 and 1 at 3.39 Å)", "Bi": "12 Pd at 2.77 to 3.20 Å [cuboctahedron]"}, "shortest_distances_of_other_pairs_Å": {"Sn–Sn": 3.57}, "lowest_mixture_of_other_formulas": [{"formula": "Pd3Sn", "space_group": "Pm-3m", "share_of_atoms": 0.727, "formation_energy_eV_per_atom": -0.5, "structure_is_from": "the Materials Project"}, {"formula": "Pd5Bi2", "space_group": "C2/m", "share_of_atoms": 0.212, "formation_energy_eV_per_atom": -0.256, "structure_is_from": "the Materials Project"}, {"formula": "PdBi", "space_group": "P6_3/mmc", "share_of_atoms": 0.061, "formation_energy_eV_per_atom": -0.298, "structure_is_from": "the Materials Project"}], "energy_above_that_mixture_meV_per_atom": 50}, "structure": {"cell": {"a": 14.806, "b": 4.097, "c": 6.474, "beta": 107.85}, "sites": [["Pd", "4i", 0.0925, 0, 0.4666], ["Pd", "4i", 0.1751, 0, 0.9288], ["Pd", "4i", 0.3352, 0, 0.7608], ["Pd", "4i", 0.4669, 0, 0.2676], ["Sn", "4i", 0.296, 0, 0.3298], ["Bi", "2a", 0, 0, 0]], "relaxed_in": "r²SCAN", "before_relaxation": {"source": "a calculated one from the Alexandria database", "space_group": "C2/m", "cell": {"a": 14.824, "b": 4.162, "c": 6.54, "beta": 108.47}, "sites": [["Pd", "4i", 0.0931, 0, 0.4643], ["Pd", "4i", 0.1758, 0, 0.9258], ["Pd", "4i", 0.3385, 0, 0.7689], ["Pd", "4i", 0.465, 0, 0.2697], ["Sn", "4i", 0.2933, 0, 0.3337], ["Bi", "2a", 0, 0, 0]]}}, "notes_on_the_results": {"notes": ["No lower state came from starting with parallel spins."]}, "run_times": {"relaxation_and_ground_state": ["The learned potential PET-MAD, first guess at the structure, which DFT may not use (11 atoms): 11 s on 4 vCPUs (Intel Xeon).", "r²SCAN single point, 2 runs (11 atoms): 32 s (60 k-points, spin-polarised) and 33 s (200 k-points, light settings) on 4 vCPUs (Intel Xeon).", "r²SCAN single point, 3 runs (11 atoms): from 11 s (200 k-points, spin-polarised, light settings) to 23 s (450 k-points) on 16 vCPUs (Intel Xeon), summing to 50 s.", "r²SCAN relaxation (11 atoms, 225 k-points, 5 steps): 16 s on 16 vCPUs (Intel Xeon).", "r²SCAN single point with band energies (11 atoms, 240 k-points, bands at 366 k-points): 9 s on 16 vCPUs (AMD EPYC).", "r²SCAN single point with density of states (11 atoms, 135 k-points, 1,080-point k-mesh for the density of states): 17 s on 16 vCPUs (Intel Xeon).", "r²SCAN+SOC single point with density of states (11 atoms, 135 k-points, 1,080-point k-mesh for the density of states): 45 s on 16 vCPUs (AMD EPYC).", "Together these used 42 vCPU-minutes."]}}